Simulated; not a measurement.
{"title": "H₂O breaking the Si–Si back bond of (*Si)₃SiBr, on Si(111), with one Br on each top Si atom", "sort": "cleavage of a back bond", "process": "chemical etching, by neutral molecules or atoms in a vacuum, with no ions, light or solvent", "equation": "(*Si)₃SiBr + H₂O(g) → (*Si)₂SiBr(OH) + *SiH", "notation": "A star marks an atom that is bound to the rest of the solid, a dot a dangling bond, and (g) one molecule or atom in the gas.", "surface": "Si(111), with one Br on each top Si atom. It was made from the H-ended face, with Br in place of each H.", "molecules": ["H₂O, water"], "series": [{"series": "A molecule breaks one of a surface atom's bonds (the proton's relay: none; the surface: Si(111), with one Br on each top Si atom; the site: 1; the bond: to *Si (a back bond); the atom's end groups: Br; the atom's bonds to the solid: 3)", "what_changes": "the etchant", "here": "H₂O"}, {"series": "A molecule breaks one of a surface atom's bonds (the etchant: H₂O; the proton's relay: none; the atom's end groups: Br; the atom's bonds to the solid: 3; the kind of bond: one to the solid)", "what_changes": "the surface and its site", "here": "Si(111), with one Br on each top Si atom; site 1; (*Si)₃SiBr; bond to *Si (a back bond)"}, {"series": "A molecule breaks one of a surface atom's bonds (the etchant: H₂O; the proton's relay: none; the surface: Si(111), with one Br on each top Si atom; the site: 1; the atom's end groups at first: Br; the kind of bond: one to the solid; the earlier steps' gas: Br₂)", "what_changes": "the number of earlier steps on that atom", "here": "0, (*Si)₃SiBr, bond to *Si (a back bond)"}, {"series": "A molecule breaks one of a surface atom's bonds (the etchant: H₂O; the proton's relay: none; the surface: Si(111), with one X on each top Si atom; the site: 1; the bond: to *Si (a back bond); the atom's end groups: X; the atom's bonds to the solid: 3)", "what_changes": "the halogen X", "here": "Br"}], "method": {"slab": "The slab was cut from the bulk crystal, with 3 bilayers and an H-capped back. The lowest bilayer and its H are held. For this record DFT relaxed all but the 27 held atoms of the slab's 72 (Si₅₄H₉Br₉), in a periodic cell of 11.53 by 11.53 Å at 120° (1.15 nm²) that is 27.5 Å high. The cell's sides and the held atoms' places were set beforehand, with our DFT code, another plane-wave PAW code.", "dft": "Plane-wave PAW DFT in VASP 6.6.1, with a cutoff of 500 eV, a 2×2 mesh of k-points shifted from Γ by 0.5 and 0.5 of a step, Gaussian smearing of 0.01 eV and a dipole correction. Each gas is one molecule in a box, at the same cutoff. The PAW datasets are VASP's Br_GW, H_GW, O_GW_new and Si, whose projectors are applied in real space on slabs. Structures were converged on r²SCAN+rVV10's own forces, to 0.03 eV/Å unless a doubt says otherwise, by our optimiser, in which a learned potential only chooses the next point. Each energy is then a single point from a fresh start, with its total moment held at a whole number. Where a closed shell on a slab had orbitals that polarise easily, or a narrow gap, a start with opposed moments was tried too, and a triplet if that won, if the gap was narrow or, in r²SCAN+rVV10, if one atom had filled and empty levels close together. A molecule with a small gap was tried at other total moments. Other methods began from r²SCAN+rVV10's moments, and on a slab kept an open shell's total. The lowest state is given, and that search can miss a lower one. The values in HSE06-D3(BJ), rev-vdW-DF2 and RPBE are such single points on r²SCAN+rVV10's structures, and not those methods' own minima or saddles. RPBE has no dispersion term, so can put a state that dispersion binds, as it does a large adsorbed molecule, far too high. Short launches in RPBE start each run, seed its spins, and print the charges of r²SCAN+rVV10's orbitals, which they then hold still. Their energies and forces, of which VASP can warn, aren't used. HSE06's exact exchange is on VASP's coarser grid (PRECFOCK = Fast), which by an estimate puts about 1% of such cases off by 0.02 to 0.05 eV, or over 10% of a small value.", "search": "Paths were searched with the potential PET-MAD (PET-MAD-S 1.6, learned from r²SCAN without spin), with D3(BJ) added. From 3 choices of reacting atoms it relaxed 103 poses with the bonds half made, tried to climb from 9 of them to saddles, and drove the bonds from 10 other starts, and found 10 paths, repeats included. 4 of the lowest paths were then tried in DFT. The record gives one that runs downhill from the gas if there is one, and otherwise the lowest, preferring those without side reactions. Each saddle has a negative curvature in DFT, and was followed down on both sides. A lower path, or another reaction altogether, may exist. Any barrier between the gas and the path's start wasn't searched for in DFT. Beside those counts, a second search from 28 new starts, with another learned potential, offered DFT one further path. The lowest product was also sought by a second search, from new starts. DFT also relaxed an adsorbed form that an earlier search had met on this surface, for this step or another. That gave the adsorbed complex.", "clusters": "A value “on a cluster” is the slab's in HSE06-D3(BJ), plus the named method's less HSE06-D3(BJ)'s on H17BrOSi7, which is cut from each structure around the reacting atoms, with H on its 15 cut bonds. A gas is its own cluster. Those runs are PySCF's, all-electron and scalar-relativistic (X2C), with density fitting and no counterpoise correction. The functionals are in x2c-TZVPPall with added diffuse functions, and the VV10 and rVV10 terms are evaluated on densities that were converged without them. CCSD(T) is on restricted Hartree–Fock orbitals in x2c-TZVPPall, with a frozen core, and without the empty natural orbitals that MP2 and HSE06 hardly fill. MP2 adds those orbitals and the step to x2c-QZVPPall with diffuse functions, without extrapolating. Whatever the cluster leaves out, such as most of a molecule's binding by dispersion, stays the hybrid's. As a test of the cut, the change from r²SCAN+rVV10 to HSE06-D3(BJ) in the barrier differs by 0.02 eV between cluster and slab, or 1% of that value. In six steps of deposition, ωB97M-V's values on a cluster lay a mean 0.07 eV (6%) from its values on the whole slab in our DFT code, mostly binding more, and 0.19 eV (25%) for one adsorption.", "zero_point_terms": "They are harmonic, from the vibrations of 11 atoms at and around the reacting bonds, with all the others held. DFT's are from central differences of 0.03 Å, which soften the turning of an X–H, so that a free H₂'s or HF's reads up to about 200i cm⁻¹. "}, "known_errors": ["Where 17 saddles from the same search were set against experiments, mostly for small molecules on silicon and metals, r²SCAN+rVV10's energy from the gas was off by 0.38 eV on average (70% of their mean size), and too low in 16. Against seven measured activation energies of eliminations from silanes, halodisilanes and germanes in the gas, r²SCAN+rVV10 with zero-point terms was off by 0.18 eV on average (8%), and missed our mark on the changes between like reactions (0.28 eV off, or about 100% of their mean size). On those molecules ωB97M-V (7%) and CCSD(T) (5%) met our marks. The highest step of one atom's removal didn't predict the measured activation energies of eight whole etches of Si and SiO₂, and missed our mark. Three of those, all by halogens or their atoms, had a stage for which no path to a stable product was found, and the other five were off by 0.8 eV on average (about 80%). These checks, and any counts of repeated searches, are from calculations in our DFT code, another code. The quickest 26 of 28 steps that were searched afresh in both codes had the same sort of outcome, though in one a search found only a part of the path. Their r²SCAN+rVV10 barriers and other energies differed by a mean 0.018 eV (under 2%), and by at most 0.05 eV but for two reaction energies (0.13 and 0.28 eV), whose searches probably found different products. The other 2 weren't compared.", "In a random 44 steps with a whole barrier, a harder search from another seed moved that by a mean 0.04 eV (3%), and lowered no highest saddle by over 0.05 eV, but in two it found only a barrier 0.3 or 0.5 eV (5 or 48%) higher. Of eight with a partial or stray path, it lowered one by 1.05 eV (75% of those barriers' mean). Of 11 with no barrier, it gave a saddle in one. ", "Energies are electronic ones, extrapolated to no smearing, with no zero-point, thermal or entropy terms and no spin–orbit coupling. They hold for this slab and coverage, and the slab's size wasn't varied for this case."], "doubts": ["Some of these results are doubtful; see the notes after them."], "reacting_bonds": {"mechanism_searched": "The reacting Si atom gains OH, and the Si atom from which it parts gains H.", "site_and_mechanism": "directly", "bonds_to_form": ["Si46–O73", "Si37–H74"], "bonds_to_break": ["O73–H74", "Si46–Si37"]}, "outcome": "One saddle was found on the path.", "values": [{"quantity": "barrier", "definition": "The energy of the saddle less that of the adsorbed complex. The path itself starts 1.73 eV above the latter, and no barrier between those two was calculated.", "eV": {"r²SCAN+rVV10": 2.77, "CCSD(T) on a cluster": 3.05, "HSE06-D3(BJ)": 2.91, "rev-vdW-DF2": 2.67, "RPBE": 3.23, "ωB97M-V on a cluster": 2.92}, "agreement": "The slab's 3 methods with dispersion span 0.24 eV, or 9% of r²SCAN+rVV10's value.", "zero_point_term_to_add_eV": {"r²SCAN+rVV10": -0.07}}, {"quantity": "saddle's energy from the gas", "definition": "The energy of the saddle less that of the reactants apart. It's negative where the saddle lies below the gas's level.", "eV": {"r²SCAN+rVV10": 2.6, "CCSD(T) on a cluster": 2.92, "HSE06-D3(BJ)": 2.76, "rev-vdW-DF2": 2.52, "RPBE": 3.26, "ωB97M-V on a cluster": 2.79}, "agreement": "The slab's 3 methods with dispersion agree on the sign, and span 0.24 eV, or 9% of r²SCAN+rVV10's value. RPBE, without dispersion, has the same sign as r²SCAN+rVV10.", "zero_point_term_to_add_eV": {"r²SCAN+rVV10": -0.04}}, {"quantity": "reverse barrier", "definition": "The energy of the saddle less that of the path's end.", "eV": {"r²SCAN+rVV10": 1.87, "CCSD(T) on a cluster": 2.09, "HSE06-D3(BJ)": 1.91, "rev-vdW-DF2": 1.78, "RPBE": 1.74, "ωB97M-V on a cluster": 2.11}, "agreement": "The slab's 3 methods with dispersion span 0.13 eV, or 7% of r²SCAN+rVV10's value.", "zero_point_term_to_add_eV": {"r²SCAN+rVV10": -0.04}}, {"quantity": "largest rise", "definition": "Each method's own largest rise from one state to a later one, between the reactants and the products, among the states that it calculated. In r²SCAN+rVV10 it's from the adsorbed complex to the saddle.", "eV": {"r²SCAN+rVV10": 2.77, "CCSD(T) on a cluster": 3.05, "HSE06-D3(BJ)": 2.91, "rev-vdW-DF2": 2.67, "RPBE": 3.26, "ωB97M-V on a cluster": 2.92}, "agreement": "The slab's 3 methods with dispersion span 0.24 eV, or 9% of r²SCAN+rVV10's value.", "zero_point_term_to_add_eV": {"r²SCAN+rVV10": -0.07}}, {"quantity": "adsorption energy", "definition": "The energy of the adsorbed complex less that of the reactants apart. It's negative where the gas binds, before it reacts. Only places near the reacting sites were searched.", "eV": {"r²SCAN+rVV10": -0.17, "CCSD(T) on a cluster": -0.13, "HSE06-D3(BJ)": -0.15, "rev-vdW-DF2": -0.15, "RPBE": 0.03, "ωB97M-V on a cluster": -0.14}, "agreement": "The slab's 3 methods with dispersion agree on the sign, and span 0.02 eV, or 12% of r²SCAN+rVV10's value.", "zero_point_term_to_add_eV": {"r²SCAN+rVV10": 0.03}}, {"quantity": "reaction energy", "definition": "The energy of the path's end less that of the reactants apart. It's negative where the step releases energy. The product is the minimum in which this path ends, and may not be the lowest.", "eV": {"r²SCAN+rVV10": 0.73, "CCSD(T) on a cluster": 0.83, "HSE06-D3(BJ)": 0.85, "rev-vdW-DF2": 0.75, "RPBE": 1.52, "ωB97M-V on a cluster": 0.68}, "agreement": "The slab's 3 methods with dispersion agree on the sign, and span 0.12 eV, or 16% of r²SCAN+rVV10's value. RPBE, without dispersion, has the same sign as r²SCAN+rVV10.", "zero_point_term_to_add_eV": {"r²SCAN+rVV10": 0.0}}], "rate_constants": {"about": "log₁₀ of rates in s⁻¹ over one saddle at one site, by harmonic transition-state theory. Each takes its method's energies, and r²SCAN+rVV10's quantum vibrations of the atoms that the zero-point terms cover, with those under 50 cm⁻¹ raised to that. The spread is that of the methods with dispersion. It isn't the whole error, since tunnelling, other paths, anharmonic motion and the other atoms' entropy are left out. None is given where a barrier is too low for the theory, or from a molecule that the method binds by under 3kT. They haven't been checked against measurements, and aren't rates of growth or etching.", "tables": [{"of": "From the gas over the saddle. It's for a free site and an ideal gas at 1 Torr, and holds while adsorbed molecules mostly desorb again. None is given where they would mostly fill the site.", "rates": [{"celsius": 25, "log10_per_second": {"r²SCAN+rVV10": -41.1, "CCSD(T) on a cluster": -46.5, "HSE06-D3(BJ)": -43.8, "rev-vdW-DF2": -39.8, "RPBE": -52.3, "ωB97M-V on a cluster": -44.2}, "spread_in_decades": 6.7}, {"celsius": 250, "log10_per_second": {"r²SCAN+rVV10": -22.7, "CCSD(T) on a cluster": -25.8, "HSE06-D3(BJ)": -24.3, "rev-vdW-DF2": -21.9, "RPBE": -29.1, "ωB97M-V on a cluster": -24.5}, "spread_in_decades": 3.9}, {"celsius": 600, "log10_per_second": {"r²SCAN+rVV10": -12.8, "CCSD(T) on a cluster": -14.6, "HSE06-D3(BJ)": -13.7, "rev-vdW-DF2": -12.3, "RPBE": -16.6, "ωB97M-V on a cluster": -13.9}, "spread_in_decades": 2.3}]}, {"of": "From the adsorbed complex over the saddle. The molecule can desorb instead, so this doesn't rank gases by how readily they react.", "rates": [{"celsius": 25, "log10_per_second": {"r²SCAN+rVV10": -35.4, "CCSD(T) on a cluster": -40.1, "HSE06-D3(BJ)": -37.7, "rev-vdW-DF2": -33.6, "RPBE": null, "ωB97M-V on a cluster": -37.9}, "spread_in_decades": 6.5}, {"celsius": 250, "log10_per_second": {"r²SCAN+rVV10": -16.2, "CCSD(T) on a cluster": null, "HSE06-D3(BJ)": null, "rev-vdW-DF2": null, "RPBE": null, "ωB97M-V on a cluster": null}}]}, {"of": "Backwards from the path's end over the saddle.", "rates": [{"celsius": 25, "log10_per_second": {"r²SCAN+rVV10": -18.5, "CCSD(T) on a cluster": -22.2, "HSE06-D3(BJ)": -19.3, "rev-vdW-DF2": -16.9, "RPBE": -16.4, "ωB97M-V on a cluster": -22.5}, "spread_in_decades": 5.6}, {"celsius": 250, "log10_per_second": {"r²SCAN+rVV10": -5.2, "CCSD(T) on a cluster": -7.3, "HSE06-D3(BJ)": -5.6, "rev-vdW-DF2": -4.3, "RPBE": -3.9, "ωB97M-V on a cluster": -7.5}, "spread_in_decades": 3.2}, {"celsius": 600, "log10_per_second": {"r²SCAN+rVV10": 1.9, "CCSD(T) on a cluster": 0.7, "HSE06-D3(BJ)": 1.7, "rev-vdW-DF2": 2.5, "RPBE": 2.7, "ωB97M-V on a cluster": 0.5}, "spread_in_decades": 2.0}]}]}, "notes": ["A separate search over sites and conformers found no product of this equation alone that lies more than 0.05 eV below this path's."], "states": {"about": "All of these are r²SCAN+rVV10's, unless a key names another method. An atom's number is its place in the cell, and a bonded neighbour is any atom within about 1.3 times the sum of the covalent radii, which at a saddle can be a mere contact. Energies count from the surface before the step, with any arriving gas far away. An imaginary wavenumber is from DFT's curvature along a direction that the optimiser's model gave, so its size is roughly a lower limit. Stiff vibrations are the harmonic ones above 1300 cm⁻¹, of the atoms around the reacting bonds alone. A slab's gap and edges are those of the whole thin slab at its k-points, surface states and underside included, so they aren't the material's own. Those points omit Γ, so they can overstate even the slab's gap, and serve only to compare states. Where a molecule has no bound empty level, its LUMO is a state of its box. The dipole is the whole cell's, and is positive where its positive end is on top. Bader's charges are left out where their basins were doubtful, and on a slab with covalent bonds between like atoms, where their signs can mislead. Hirshfeld's are on another scale, and are usually several times smaller. ", "in_order": [{"state": "the surface before the step", "is": "a minimum", "lengths_Å": {"Si46–Si37": 2.35}, "bonded_neighbours_Å": {"Si37": "Si50 2.35, Si46 2.35, Si49 2.35, Si31 2.35", "Si46": "Br64 2.22, Si37 2.35, Si45 2.35, Si43 2.35"}, "hirshfeld_charges_e": {"Si37": -0.02, "Si46": 0.07}, "gap_eV": {"r²SCAN+rVV10": 1.28, "HSE06-D3(BJ)": 1.71}, "band_edges_from_the_vacuum_eV": {"r²SCAN+rVV10": {"highest_filled": -5.68, "lowest_empty": -4.4}, "HSE06-D3(BJ)": {"highest_filled": -6.01, "lowest_empty": -4.29}}, "dipole_e_Å": -0.48}, {"state": "the arriving gas", "is": "a molecule of H₂O", "lengths_Å": {"O73–H74": 0.96}, "stiff_vibrations_per_cm": [1629, 3778, 3882], "bonded_neighbours_Å": {"O73": "H74 0.96, H75 0.96", "H74": "O73 0.96"}, "hirshfeld_charges_e": {"O73": -0.31, "H74": 0.15}, "homo_lumo_gap_eV": {"r²SCAN+rVV10": 7.19, "HSE06-D3(BJ)": 7.95}}, {"state": "the adsorbed complex", "is": "a minimum off the path, the lowest that was found with the gas whole, which may lie at another site", "energy_eV": -0.17, "lengths_Å": {"O73–H74": 0.96, "H75–Br64": 2.82, "H75–Br70": 2.82}, "stiff_vibrations_per_cm": [1622, 3745, 3850], "bonded_neighbours_Å": {"Br64": "Si46 2.23", "Br70": "Si52 2.23", "O73": "H74 0.96, H75 0.96", "H74": "O73 0.96", "H75": "O73 0.96"}, "hirshfeld_charges_e": {"Br64": -0.04, "Br70": -0.05, "O73": -0.32, "H74": 0.15, "H75": 0.09}, "gap_eV": {"r²SCAN+rVV10": 1.28, "HSE06-D3(BJ)": 1.72}, "dipole_e_Å": -0.64}, {"state": "the path's start", "is": "a minimum", "energy_eV": 1.56, "lengths_Å": {"Si46–O73": 1.93, "Si37–H74": 2.8, "O73–H74": 1.0, "Si46–Si37": 2.41}}, {"state": "the saddle", "is": "a saddle", "energy_eV": 2.6, "lengths_Å": {"Si46–O73": 1.72, "Si37–H74": 1.75, "O73–H74": 1.11, "Si46–Si37": 3.42}, "angles_deg": {"H74–O73–Si46": 96, "Si37–Si46–O73": 56, "O73–H74–Si37": 167, "Si46–Si37–H74": 32}, "imaginary_wavenumber_per_cm": 338, "stiff_vibrations_per_cm": [1669, 3245], "bonded_neighbours_Å": {"Si37": "H74 1.75, Si31 2.27, Si49 2.32, Si50 2.33", "Si46": "O73 1.72, Br64 2.24, Si45 2.37, Si43 2.38", "O73": "H75 0.99, H74 1.11, Si46 1.72", "H74": "O73 1.11, Si37 1.75"}, "hirshfeld_charges_e": {"Si37": -0.09, "Si46": 0.21, "O73": -0.17, "H74": 0.03}, "gap_eV": {"r²SCAN+rVV10": 0.95, "HSE06-D3(BJ)": 1.35}, "dipole_e_Å": -0.39}, {"state": "the path's end", "is": "a minimum", "energy_eV": 0.73, "lengths_Å": {"Si46–O73": 1.69, "Si37–H74": 1.54, "O73–H74": 2.14, "Si46–Si37": 2.98}, "stiff_vibrations_per_cm": [1848, 3610], "bonded_neighbours_Å": {"Si37": "H74 1.54, O73 1.99, Si49 2.34, Si50 2.34, Si31 2.35", "Si46": "O73 1.69, Br64 2.25, Si43 2.37, Si45 2.37", "O73": "H75 0.97, Si46 1.69, Si37 1.99", "H74": "Si37 1.54"}, "hirshfeld_charges_e": {"Si37": 0.07, "Si46": 0.21, "O73": -0.22, "H74": -0.09}, "gap_eV": {"r²SCAN+rVV10": 1.41, "HSE06-D3(BJ)": 1.84}, "dipole_e_Å": -0.39, "other_bonds_since_the_reactants": "Si37–O73 formed"}]}, "structures": {"about": "Positions in Å of the reacting groups and the atoms that hold them, with the vacuum along +z. The minima and saddles are r²SCAN+rVV10's. The slab is periodic in its plane, so two bonded atoms may be printed a cell apart.", "the path's start": "Si31 5.76 5.54 11.39; Si37 5.71 5.52 13.73; Si43 1.95 5.53 13.83; Si45 3.84 2.28 13.82; Si46 3.82 4.44 14.79; Si49 7.68 4.45 14.47; Si50 5.78 7.77 14.42; Br64 2.55 3.60 16.58; O73 4.77 5.00 16.38; H74 5.26 5.87 16.47; H75 5.31 4.31 16.81", "the saddle": "Si31 5.79 5.57 11.27; Si37 5.78 5.58 13.54; Si43 1.90 5.48 13.94; Si45 3.82 2.24 13.94; Si46 3.26 4.10 15.31; Si49 7.64 4.47 14.40; Si50 5.83 7.75 14.40; Br64 2.58 3.65 17.39; O73 4.48 5.08 16.03; H74 4.93 5.42 15.06; H75 5.22 4.68 16.55", "the path's end": "Si31 5.87 5.61 11.35; Si37 5.71 5.51 13.70; Si43 1.82 5.48 13.88; Si45 3.73 2.16 13.88; Si46 3.41 4.19 15.06; Si49 7.62 4.39 14.46; Si50 5.69 7.72 14.46; Br64 2.96 3.92 17.25; O73 4.84 5.02 15.41; H74 4.43 4.74 13.33; H75 5.13 5.15 16.33"}, "notes_on_the_results": {"doubts": ["The path's start lies 1.73 eV above the adsorbed complex. No path up to it was converged, so a higher saddle may lie there."]}, "run_times": ["search for the step's paths with the learned potential PET-MAD and D3(BJ) (75 atoms): 1,371 s on 16 vCPUs (AMD EPYC).", "starts for a second search with the learned potential PET-MAD and D3(BJ) (75 atoms): 89 s on 8 vCPUs (Intel Xeon).", "searches for saddles and their ends with a learned potential, and not DFT (75 atoms): 59 s on one shared H100.", "single points on a second search's paths with the learned potential PET-MAD and D3(BJ) (75 atoms): 55 s on 4 vCPUs (AMD EPYC).", "search for the lowest product with the learned potential PET-MAD and D3(BJ) (75 atoms): 250 s on 16 vCPUs (AMD EPYC).", "first guesses at the step's saddles with the learned potential PET-MAD and D3(BJ) (75 atoms): 196 s on 16 vCPUs (AMD EPYC).", "relaxations with a learned potential, and not DFT (75 atoms): 18 s on one shared H100.", "checks of the proposed structures with the learned potential PET-MAD and D3(BJ) (75 atoms): 15 s on 8 vCPUs (AMD EPYC).", "single points of a molecule or a capped cluster in HSE06-D3(BJ), ωB97M-V, r²SCAN+rVV10, in a triple-zeta basis, in PySCF, 5 runs (3 to 26 atoms): 12 to 372 s each on 8 vCPUs (AMD EPYC, Intel Xeon).", "CCSD(T) of a molecule or a capped cluster in a triple-zeta basis, with MP2 in a quadruple-zeta one, in PySCF, 4 runs (23 to 26 atoms): 896 to 3,575 s each on 16 vCPUs (AMD EPYC, Intel Xeon).", "CCSD(T) of a molecule or a capped cluster in a triple-zeta basis, with MP2 in a quadruple-zeta one, in PySCF (3 atoms): 6 s on 8 vCPUs (AMD EPYC)."]}